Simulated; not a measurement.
{"series": "one dangling bond's passivants (at H218, a dangling bond on O, backed by one Al and one H) in a stack of amorphous Al₂O₃ on monolayer WSe₂, by the passivant", "what_changes": "the passivant", "about": "These values are gathered from the members' own records, and the series may have further members that aren't given here. A pair of members is compared in the methods that have both. The methods disagree on it if two put it in opposite orders, each by more than any stated margin, and it's otherwise too close to tell if one is within that margin. Signs are counted likewise. A percentage is null where the mean size is within the margin. Agreement between methods doesn't show that they're right.", "quantities": [{"quantity": "the energy that passivation takes up, in eV, with atoms exchanged with their elements and the Fermi level at mid-gap in monolayer WSe₂", "methods_and_checks": ["Plane-wave PAW DFT, with waves that fade out about a cutoff of 510 eV and end at 561, the one k-point (¼, ¼, ¼) and 0.01 eV of Gaussian smearing. The meta-GGA r²SCAN and the screened hybrid HSE06 each relaxed all the atoms, at a fixed lattice. In this stack r²SCAN has rVV10 and HSE06 has D3(BJ), and the others have no dispersion. In the model that corrects for periodic images, the sheet has its bulk crystal's permittivities over one layer's spacing, and a further 0.6 Å of vacuum, with smoothed edges, parts it from the insulator on each side. That width was fitted to the far atoms' potentials in 58 charged states of such stacks with glasses, and in five with h-BN. The learned potential PET-MAD proposed the forms. Each defect is in its lowest held charge, and a group such as OH is whole unless a note says otherwise. A layer's band edges are calculated apart, in the same functional on a k-mesh, and lined up by the potential at its inner atoms. They are the bulk material's, and lack a thin layer's confinement, though a monolayer's are those of the lone sheet. A crystal's have r²SCAN's shift from spin–orbit coupling, which nothing else has, and a glass's lie in the tails of its bands. Against 10 measured activation energies of H₂'s reaction with dangling bonds and of the H's loss, with zero-point terms, HSE06 was 0.35 eV off on average (16% of their size). That missed our marks, but beat predicting no change between like cases. The others' mean misses were: HISS 0.36 eV (17%), r²SCAN 0.39 eV (18%). At the Si and Ge of a channel, its barriers counted from H₂ in the gas were on average 0.33 eV too low (21%), and its energies to free an H atom 0.48 eV too high (18%). Some of the measured barriers count from H₂ dissolved in the oxide, which could move that first error by 0.1 eV (6%) either way. Those are all in Si, SiGe, SiC or SiO₂, and no other material's, passivant's or step's energy was checked. r²SCAN's anharmonic X–H stretches were on average 2.6% from 12 measured ones, some of them on free surfaces. That failed our check, as it did no better between like cases than predicting no change. Against 10 measured levels of dangling bonds at Si and SiC under SiO₂, HSE06 was 0.58 eV off on average (28% of the gap). That failed our check, as it did no better between like cases than predicting no change. On Si its +1/0 levels were on average 0.31 eV too low (28%), and its 0/−1 levels 0.13 eV too high (12%). On SiC those of a C adatom over a second-layer C, which may not be the measured centre, were 2.01 eV too high (62%). Against 46 measured levels of main-group defects in bulk crystals, placed in the middle of such stacks' channels, HSE06 gave a value for 43, and was 0.13 eV off on average (7% of the gap). That missed our marks, but beat predicting no change between like cases. Against 24 measured levels of transition metals placed likewise, HSE06 was 0.18 eV off on average (13% of the gap). That passed our check. Against 9 measured levels in insulators, which are less surely assigned, HSE06 gave a value for 7, and was 0.54 eV off on average (8% of the insulator's calculated gap), mostly too low. That missed our marks, but beat predicting no change between like cases. Against 36 measured valence offsets at insulators, HSE06 was 0.73 eV off on average (36% of their size), mostly too low. That missed our marks, but beat predicting no change between like cases. HSE06's isotropic hyperfine couplings were a median of 22% from 9 measured ones. That missed our marks, but beat predicting no change between like cases."], "members": [{"member": "Cl in place of the O", "note": "At mid-gap HSE06 has the charge −1 when bare, and 0 with the passivant.", "HSE06": 0.58, "HISS": 0.98, "r²SCAN": 0.99}, {"member": "F in place of the O", "note": "At mid-gap HSE06 has the charge −1 when bare, and 0 with the passivant.", "HSE06": -1.82, "HISS": -1.97, "r²SCAN": -1.75}, {"member": "H", "note": "At mid-gap HSE06 has the charge −1 when bare, and 0 with the passivant.", "HSE06": -1.05, "HISS": -1.02, "r²SCAN": -0.85}], "agreement": {"margin": 0.05, "all methods": {"on_each_member's_sign": {"agree": 3, "disagree": 0}, "on_each_pair's_order": {"agree": 3, "disagree": 0}}, "HISS against HSE06": {"on_each_member's_sign": {"agree": 3, "disagree": 0}, "on_each_pair's_order": {"agree": 3, "disagree": 0}, "mean_difference": 0.0933, "mean_absolute_difference_as_percent_of_the_mean_size": 16.8, "mean_absolute_difference_in_changes_between_members_as_percent_of_their_mean_size": 22.9}, "r²SCAN against HSE06": {"on_each_member's_sign": {"agree": 3, "disagree": 0}, "on_each_pair's_order": {"agree": 3, "disagree": 0}, "mean_difference": 0.227, "mean_absolute_difference_as_percent_of_the_mean_size": 19.7, "mean_absolute_difference_in_changes_between_members_as_percent_of_their_mean_size": 14.2}}}]}